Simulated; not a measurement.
{"formula": "Pt(NO3)2", "space_group": "P2_1/c", "property": "band gap", "method": {"name": "HSE06, without phonons or spin–orbit coupling, but for the values that name the coupling", "program": "dft", "known_error": "We have no test on such crystals, and in our tests on nine compounds of Pd, Pt or Ir without moments, none an oxide, fluoride or chloride, HSE06 missed the measured gap by 0.3 eV on average, either way."}, "notes": ["If this gap lies between the filled and the empty d levels of Pt, excitations within that shell can absorb light far below it.", "The change that spin–orbit coupling makes to the gap is from HSE06 made self-consistent with it.", "Coordinates of k are in the reciprocal axes of the conventional cell."], "caution": "The crystal's structure or ground state is in some doubt; see the notes after the results.", "structure": {"cell": {"a": 4.717, "b": 5.834, "c": 8.16, "beta": 107.43}, "sites": [["Pt", "2a", 0, 0, 0], ["N", "4e", 0.2938, 0.183, 0.3277], ["O", "4e", 0.038, 0.1906, 0.2107], ["O", "4e", 0.3242, 0.1911, 0.9606], ["O", "4e", 0.4989, 0.0682, 0.3169]], "relaxed_in": "r²SCAN+rVV10", "starting_structure": "a guess, made by putting other elements into another crystal's structure, and relaxing or resizing it with learned potentials"}, "values": {"band_gap_eV": 3.59, "gap_type": "direct", "valence_top_at": "zone-boundary point k = (0.5, 0, 0)", "conduction_bottom_at": "zone-boundary point k = (0.5, 0, 0)", "least_direct_gap_eV": 3.59, "band_gap_with_spin_orbit_eV": 3.42, "least_direct_gap_with_spin_orbit_eV": 3.42}, "ground_state": {"method": "r²SCAN+rVV10", "program": "dft", "energy_above_hull_meV_per_atom": 80, "band_gap_eV": 2.37, "band_gap_with_spin_orbit_eV": 2.2, "magnetic_order": "none"}, "notes_on_the_results": {"notes": ["The valence bands are as high at Γ, to within 0.01 eV.", "The remaining notes are on the crystal's structure and ground state.", "Learned potentials relaxed some other structures of this formula and put them higher, and DFT didn't calculate them, so one may still be lower."]}, "run_times": {"this_property": ["HSE06 single point with band energies, 2 runs (18 atoms): 12 s (24 k-points, bands at 1 k-point) and 28 s (54 k-points, bands at 6 k-points) on 16 vCPUs.", "HSE06+SOC single point with band energies (18 atoms, 24 k-points, bands at 1 k-point): 58 s on 16 vCPUs (AMD EPYC).", "Together these used 26 vCPU-minutes."]}}